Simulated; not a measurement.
{"conductor": "Ru (hcp)", "boundary": "(10-13)[1-210] symmetric tilt boundary", "disorientation_deg": 62, "guest": "F", "series": ["The resistance that guests add to the (10-13)[1-210] symmetric tilt boundary of Ru (hcp)", "The resistance that F adds to conductors' grain boundaries"], "method": "Landauer transmission at zero bias between two semi-infinite perfect crystals, from plane-wave PAW DFT in our DFT code, in r²SCAN, PBEsol and LAK (the meta-GGA of Lebeda, Aschebrock and Kümmel), all on one structure. The junction's potential comes from a slab of 78 atoms, with about 15 Å or more of each crystal, k-points that span 38 Å or more, a Gaussian smearing of 0.1 eV and no search for lower electronic states. Each crystal's potential comes from a bulk run of its own. The plane waves fade out smoothly around 570 eV in r²SCAN, 510 eV in PBEsol and 570 eV in LAK. The conductance per area, G, is averaged over the electrons' energies at 300 K, with the atoms at rest, and is summed over 919 inequivalent k-points in r²SCAN, which the program refined. With G₁ and G₂ the perfect crystals' ballistic conductances, the specific resistance is 1/G − (1/G₁ + 1/G₂)/2, a formula that takes the arriving electrons' directions to be randomised. 1 fΩ m² is 10⁻¹⁵ Ω m². Those sizes and methods are of the cell with 4.5 guests per nm². The clean boundary has the same cutoffs, in its own repeat.", "structure_found_by": "The clean boundary is flat, ordered and at 0 K. 1,768 trials on interatomic potentials, ranked by the learned potential PET-MAD, proposed its forms. r²SCAN relaxed the best in a periodic bicrystal, whose boundaries are about 13 Å apart, and this is the lowest that ended soundly, or the simplest that ties with it. It was then set between two perfect crystals at r²SCAN's lattice, which were held at the offset of that bicrystal's grains, and r²SCAN relaxed the 18 Å between them again, in a slab with about 7 Å or more of each. At 1.5 guests per nm², a learned potential proposed the guest's sites, r²SCAN relaxed 6 of them, and the lowest sound one was taken. Each denser cell starts from that site in a smaller repeat, with no new search, so it needn't be the lowest form at its coverage, and whether it would form wasn't calculated. Every cell was relaxed as a bicrystal with guests at one of its two boundaries, whose grains could part and slide, and then between perfect crystals as the clean one was. The guests are an ordered array, and not a random one. The dilute guest had no moment over 0.1 μB, so no cell has spin.", "tests": "On 15 ordered grain boundaries in 11 conductors, 25 Å of each crystal in the slab changed the resistance by at most 0.5%. Relaxing a region about 10 Å thicker around each of those boundaries changed its resistance by at most 2%. As a second code, SIESTA with TBtrans repeated 200 of our smaller ordered boundaries in PBEsol, on the same structures and by the same formula. Of those, 95 had a guest, and 183 were drawn at random. It gave no result on 2 more. Our DFT code's whole resistance differed from SIESTA's by a median 1.3%, and by at most 20%. In seven null tests, in which the guest was the host's own atom in a shaken supercell, the resistance came within 1.5% of the clean boundary's, and our margin for a real change is twice that. Without the refined run, what the guests add in the main method moved by a median 0.2% of the clean boundary's resistance, and by at most 3%, in 51 cells of 19 cases. A null test at copper's coherent twin was then 3.6% off, so without that run the margin is 7% at a boundary that reflects under a tenth.", "lab_check": "We found no usable measurement of what a known amount of an impurity adds to a boundary's resistance. On elemental metals' clean boundaries this method missed its lab check, as in earlier studies, since real polycrystals resisted up to several times as much.", "the_dilute_site": {"about": "In r²SCAN, PBEsol and RPBE, on r²SCAN's structures, scaled to each method's lattice, at a fixed length and at 0 K. A negative energy favours the boundary over the guest's lowest site in the bulk. In 20 tests, twice the area moved such an energy by about 0.04 eV on average (3 to 6% of the mean size), and by 0.2 eV at most. The lab check above isn't of these energies.", "sort": "in place of Ru", "distance_from_the_boundary's_plane_A": 0.71, "segregation_energy_eV": {"r²SCAN": -1.56, "PBEsol": -1.54, "RPBE": -1.46}}, "by_coverage": [{"guests_per_nm2": 1.5, "guests'_spacing_along_their_rows_and_between_those_A": [8.1, 8.2], "doubts": ["Some of these results are doubtful; see the notes after them."], "results": {"r²SCAN": {"specific_resistance_fOhm_m2": 0.42, "conductance_per_fOhm_m2": 1.014, "perfect_crystal's_ballistic_conductance_per_fOhm_m2": 1.77, "percent_of_channels_reflected": 42.6, "program's_estimate_of_the_k_sum's_error_in_the_conductance_percent": 0.8}, "PBEsol": {"specific_resistance_fOhm_m2": 0.423, "conductance_per_fOhm_m2": 1.007, "perfect_crystal's_ballistic_conductance_per_fOhm_m2": 1.75, "percent_of_channels_reflected": 42.6, "program's_estimate_of_the_k_sum's_error_in_the_conductance_percent": 0.7}, "LAK": {"specific_resistance_fOhm_m2": 0.421, "conductance_per_fOhm_m2": 1.015, "perfect_crystal's_ballistic_conductance_per_fOhm_m2": 1.77, "percent_of_channels_reflected": 42.8, "program's_estimate_of_the_k_sum's_error_in_the_conductance_percent": 0.8}}, "clean_boundary's_specific_resistance_fOhm_m2": {"r²SCAN": 0.318, "PBEsol": 0.32, "LAK": 0.319}, "added_resistance_fOhm_m2": {"r²SCAN": 0.102, "PBEsol": 0.102, "LAK": 0.103}, "added_as_percent_of_the_clean": {"r²SCAN": 32, "PBEsol": 32, "LAK": 32}, "agreement": "All 3 methods with a value have it raise the resistance, by 32%.", "in_r²SCAN": {"guest's_neighbours_within_1.25_times_its_shortest_bonds_A": {"Ru": [2.07, 2.12]}, "widening_over_the_clean_boundary_A": -0.02, "grains'_slide_from_the_start_A": 0.01, "largest_change_in_a_distance_under_3.5_A_from_the_start_A": 0.02, "guest's_Bader_charge_e": -0.7}, "notes_on_the_results": {"doubts": ["In r²SCAN and PBEsol and LAK this cell or the clean one lacks the second, refined self-consistent run, so their difference is less sure.", "In the transmission's longer slab r²SCAN leaves a force of 0.16 eV/Å on a relaxed atom."]}}, {"guests_per_nm2": 2.25, "guests'_spacing_along_their_rows_and_between_those_A": [5.4, 8.2], "doubts": ["Some of these results are doubtful; see the notes after them."], "results": {"r²SCAN": {"specific_resistance_fOhm_m2": 0.491, "conductance_per_fOhm_m2": 0.943, "perfect_crystal's_ballistic_conductance_per_fOhm_m2": 1.76, "percent_of_channels_reflected": 46.3, "program's_estimate_of_the_k_sum's_error_in_the_conductance_percent": 1.0}, "PBEsol": {"specific_resistance_fOhm_m2": 0.492, "conductance_per_fOhm_m2": 0.9392, "perfect_crystal's_ballistic_conductance_per_fOhm_m2": 1.75, "percent_of_channels_reflected": 46.2, "program's_estimate_of_the_k_sum's_error_in_the_conductance_percent": 0.9}, "LAK": {"specific_resistance_fOhm_m2": 0.493, "conductance_per_fOhm_m2": 0.9437, "perfect_crystal's_ballistic_conductance_per_fOhm_m2": 1.76, "percent_of_channels_reflected": 46.5, "program's_estimate_of_the_k_sum's_error_in_the_conductance_percent": 1.0}}, "clean_boundary's_specific_resistance_fOhm_m2": {"r²SCAN": 0.318, "PBEsol": 0.32, "LAK": 0.319}, "added_resistance_fOhm_m2": {"r²SCAN": 0.173, "PBEsol": 0.172, "LAK": 0.174}, "added_as_percent_of_the_clean": {"r²SCAN": 54, "PBEsol": 54, "LAK": 55}, "agreement": "All 3 methods with a value have it raise the resistance, by 54% to 55%.", "in_r²SCAN": {"guest's_neighbours_within_1.25_times_its_shortest_bonds_A": {"Ru": [2.06, 2.09]}, "widening_over_the_clean_boundary_A": -0.03, "grains'_slide_from_the_start_A": 0.03, "largest_change_in_a_distance_under_3.5_A_from_the_start_A": 0.15, "guest's_Bader_charge_e": -0.7}, "notes_on_the_results": {"doubts": ["In r²SCAN and PBEsol and LAK this cell or the clean one lacks the second, refined self-consistent run, so their difference is less sure.", "In the transmission's longer slab r²SCAN leaves a force of 0.16 eV/Å on a relaxed atom."]}}, {"guests_per_nm2": 4.5, "guests'_spacing_along_their_rows_and_between_those_A": [2.7, 8.2], "doubts": ["Some of these results are doubtful; see the notes after them."], "results": {"r²SCAN": {"specific_resistance_fOhm_m2": 0.658, "conductance_per_fOhm_m2": 0.8159, "perfect_crystal's_ballistic_conductance_per_fOhm_m2": 1.76, "percent_of_channels_reflected": 53.7, "program's_estimate_of_the_k_sum's_error_in_the_conductance_percent": 0.8}, "PBEsol": {"specific_resistance_fOhm_m2": 0.658, "conductance_per_fOhm_m2": 0.8134, "perfect_crystal's_ballistic_conductance_per_fOhm_m2": 1.75, "percent_of_channels_reflected": 53.5, "program's_estimate_of_the_k_sum's_error_in_the_conductance_percent": 0.8}, "LAK": {"specific_resistance_fOhm_m2": 0.661, "conductance_per_fOhm_m2": 0.8153, "perfect_crystal's_ballistic_conductance_per_fOhm_m2": 1.77, "percent_of_channels_reflected": 53.9, "program's_estimate_of_the_k_sum's_error_in_the_conductance_percent": 0.8}}, "clean_boundary's_specific_resistance_fOhm_m2": {"r²SCAN": 0.318, "PBEsol": 0.32, "LAK": 0.319}, "added_resistance_fOhm_m2": {"r²SCAN": 0.34, "PBEsol": 0.338, "LAK": 0.343}, "added_as_percent_of_the_clean": {"r²SCAN": 107, "PBEsol": 105, "LAK": 108}, "agreement": "All 3 methods with a value have it raise the resistance, by 105% to 108%.", "in_r²SCAN": {"guest's_neighbours_within_1.25_times_its_shortest_bonds_A": {"Ru": [2.08, 2.11, 2.59, 2.59]}, "widening_over_the_clean_boundary_A": -0.08, "grains'_slide_from_the_start_A": 0.02, "largest_change_in_a_distance_under_3.5_A_from_the_start_A": 0.07, "guest's_Bader_charge_e": -0.69}, "notes_on_the_results": {"doubts": ["In r²SCAN and PBEsol and LAK this cell or the clean one lacks the second, refined self-consistent run, so their difference is less sure.", "In the transmission's longer slab r²SCAN leaves a force of 0.15 eV/Å on a relaxed atom."]}}], "the_boundary": {"about": "In r²SCAN, for the clean boundary in the periodic bicrystal. A bond joins atoms within 3.24 Å. An atom is disturbed if its neighbours lie, as a root mean square, over a tenth of the shortest bond from their places in either grain.", "lattice_constants_A": [2.704, 2.704, 4.262], "energy_J_m2": 0.772, "excess_volume_A3_per_A2": 0.11, "repeat's_area_A2": 22.2, "the_boundary's_plane_is": "a mirror", "disturbed_atoms_per_nm2": 18.0, "net_bonds_missing_per_nm2": 4.5, "shortest_distances_A": {"bicrystal": {"Ru–Ru": 2.51}, "bulk": {"Ru–Ru": 2.64}}}, "structure_at_4.5_guests_per_nm2": {"guest's_place_among_the_atoms_between_counted_from_0": 13, "repeat_in_the_plane_A": [[2.7041, 0.0, 0.0], [-1.3521, 8.2173, 0.0]], "lower_crystal": {"fills_the_heights_below_A": 4.317, "vectors_A": [[-2.7041, 0.0, 0.0], [1.3521, -8.2173, 0.0], [-1.3521, 2.0022, 1.2147]], "atoms_A": [["Ru", 0.676, 3.33, 5.026], ["Ru", 2.028, 2.892, 7.253]]}, "atoms_between_A": [["Ru", 0.676, 7.089, 4.831], ["Ru", 0.676, 3.314, 5.036], ["Ru", 0.676, 0.869, 6.051], ["Ru", -0.676, 5.319, 6.242], ["Ru", 2.028, 2.892, 7.254], ["Ru", 0.676, 7.336, 7.455], ["Ru", 0.676, 4.885, 8.452], ["Ru", 0.676, 1.109, 8.672], ["Ru", -0.676, 6.904, 9.687], ["Ru", 2.028, 3.128, 9.91], ["Ru", 2.028, 0.646, 10.844], ["Ru", 0.676, 5.074, 11.073], ["Ru", 0.676, 2.696, 12.11], ["F", -0.674, 6.565, 12.706], ["Ru", -0.676, 4.573, 13.416], ["Ru", 2.029, 0.965, 13.461], ["Ru", -0.675, 7.242, 14.67], ["Ru", 0.677, 2.721, 14.751], ["Ru", 0.677, 5.147, 15.736], ["Ru", 2.029, 0.696, 16.038], ["Ru", 2.029, 3.146, 16.99], ["Ru", -0.675, 6.885, 17.212], ["Ru", 0.677, 1.139, 18.23], ["Ru", 0.677, 4.916, 18.413], ["Ru", 0.677, 7.362, 19.442], ["Ru", 2.029, 2.92, 19.647], ["Ru", -0.675, 5.353, 20.646], ["Ru", 0.677, 0.916, 20.863], ["Ru", 0.677, 3.348, 21.862], ["Ru", 0.677, 7.118, 22.06]], "upper_crystal": {"fills_the_heights_above_A": 22.573, "vectors_A": [[2.7041, 0.0, 0.0], [-1.3521, 8.2173, 0.0], [1.3521, -2.0022, 1.2147]], "atoms_A": [["Ru", 0.677, 4.919, 18.423], ["Ru", -0.675, 5.357, 20.65]]}}, "run_times": ["r²SCAN relaxation between two leads, in our DFT code (54 atoms): 9 s on one H200.", "r²SCAN relaxation of a bicrystal and its third vector, in our DFT code, 4 runs (88 to 132 atoms): 89 to 230 s each on 32 vCPUs (AMD EPYC, AMD EPYC 9755).", "r²SCAN relaxation between two leads, in our DFT code, 3 runs (54 to 162 atoms): 144 to 657 s each on 32 vCPUs (AMD EPYC, AMD EPYC 9755).", "r²SCAN transmission in our DFT code, 4 runs (78 to 234 atoms): 49 to 264 s each on one H100.", "PBEsol transmission in our DFT code, 4 runs (78 to 234 atoms): 48 to 243 s each on one H100.", "LAK transmission in our DFT code, 3 runs (78 to 234 atoms): 95 to 332 s each on one H100.", "LAK transmission in our DFT code (78 atoms): 797 s on 32 vCPUs (AMD EPYC 9755).", "r²SCAN relaxation of a bicrystal and its third vector, in our DFT code, 2 runs (44 atoms): 55 to 116 s each on 16 vCPUs (AMD EPYC, AMD EPYC 9755)."]}